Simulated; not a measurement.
{"formula": "Sr2ScTaS6", "space_group": "P2_1/c", "property": "relaxed structure and formation energy", "method": {"name": "r²SCAN", "program": "dft", "known_error": "On compounds other than oxides and halides in our tests, it missed measured formation enthalpies by 0.06 eV per atom and volumes by 1.6% on average. Its competing phases and elements may have used any of our builds. Put on one zero, their energies agreed within 0.13 meV per atom in nine of ten, but about one magnetic run in fifty ended in another state."}, "notes": ["A learned potential took the relaxation's first steps, and DFT finished it. No distortion of lower symmetry was looked for, except any that an order of spins or orbitals brings, so the crystal may be unstable against one.", "The values with spin–orbit coupling rest on a further run, with no atom moved. All the others leave it out.", "The hull is built from a list of measured and predicted phases of these elements, in the same method. Most of those were relaxed by a learned potential and then loosely by DFT, which in a few left the potential's cell as it was.", "In our tests the cohesive energies of 22 transition metals missed by 0.4 eV per atom on average, and a compound carries its elements' errors in proportion.", "A label such as S1 counts that element's sites, in the structure's order.", "Our list of phases has no other structure of this formula, so none was compared.", "The gap in r²SCAN is typically 20 to 30% too narrow, by our tests.", "With spin–orbit coupling a gap in r²SCAN is usually too narrow, so it needn't be nearer the real one than the gap without."], "structure": {"cell": {"a": 6.684, "b": 7.028, "c": 11.73, "beta": 124.59}, "sites": [["Sr", "4e", 0.2734, 0.0776, 0.75], ["Sc", "2a", 0, 0, 0], ["Ta", "2d", 0.5, 0, 0.5], ["S", "4e", 0.1662, 0.0139, 0.2561], ["S", "4e", 0.2465, 0.6918, 0.0456], ["S", "4e", 0.3574, 0.2049, 0.0457]], "relaxed_in": "r²SCAN", "before_relaxation": {"source": "a calculated one from the Alexandria database", "space_group": "P2_1/c", "cell": {"a": 6.697, "b": 7.06, "c": 11.759, "beta": 124.54}, "sites": [["Sr", "4e", 0.2742, 0.0792, 0.7501], ["Sc", "2a", 0, 0, 0], ["Ta", "2d", 0.5, 0, 0.5], ["S", "4e", 0.1659, 0.0138, 0.2559], ["S", "4e", 0.246, 0.6915, 0.0459], ["S", "4e", 0.358, 0.2042, 0.046]]}}, "values": {"formation_energy_eV_per_atom": -1.922, "energy_above_hull_meV_per_atom": 33, "cohesive_energy_eV_per_atom": 5.25, "band_gap_eV": 1.25, "gap_is_direct": true, "least_direct_gap_eV": 1.25, "density_g_per_cm3": 4.35, "volume_Å3_per_atom": 22.68, "magnetic_order": "none", "formation_energy_with_spin_orbit_eV_per_atom": -1.92, "band_gap_with_spin_orbit_eV": 1.14, "least_direct_gap_with_spin_orbit_eV": 1.14, "dimensions_of_bonding": 3, "is_polar": false, "nearest_neighbours_Å": {"Ta–S": 2.43, "Sc–S": 2.54, "Sr–S": 2.97}, "neighbours": {"Sr": "8 S at 2.97 to 3.33 Å [1 more S at 3.84 Å]", "Sc": "6 S (2 at 2.54, 2 at 2.57 and 2 at 2.59 Å) [ScS₆ octahedron]", "Ta": "6 S (2 at 2.43, 2 at 2.45 and 2 at 2.47 Å) [TaS₆ octahedron]", "S1": "1 Ta at 2.43 Å, 1 Sc at 2.54 Å (Ta–S–Sc 152°) and 2 Sr at 2.97 Å", "S2": "1 Ta at 2.45 Å, 1 Sc at 2.59 Å (Ta–S–Sc 149°) and 3 Sr (1 at 2.98, 1 at 3.15 and 1 at 3.33 Å)", "S3": "1 Ta at 2.47 Å, 1 Sc at 2.57 Å (Ta–S–Sc 149°) and 3 Sr (1 at 3.01, 1 at 3.15 and 1 at 3.31 Å)"}, "shortest_distances_of_other_pairs_Å": {"Sr–Ta": 3.83, "Sr–Sc": 3.83}, "lowest_mixture_of_other_formulas": [{"formula": "Sr17Ta10S42", "space_group": "P1", "share_of_atoms": 0.609, "formation_energy_eV_per_atom": -1.809, "structure_is_from": "the Materials Project"}, {"formula": "SrSc2S4", "space_group": "Pnma", "share_of_atoms": 0.35, "formation_energy_eV_per_atom": -2.312, "structure_is_from": "the Materials Project"}, {"formula": "TaS3", "space_group": "C2/m", "share_of_atoms": 0.024, "formation_energy_eV_per_atom": -0.946}, {"formula": "TaS2", "space_group": "P6_3/mmc", "share_of_atoms": 0.018, "formation_energy_eV_per_atom": -1.2, "structure_is_from": "the Materials Project"}], "energy_above_that_mixture_meV_per_atom": 33}, "notes_on_the_results": {"notes": ["Through its 8 S, Sr shares faces with 1 Sc and 1 Ta, edges with 4 Sr, 2 Sc and 2 Ta, and corners with 6 Sr, 1 Sc and 1 Ta. Through its 6 S, Sc shares faces with 2 Sr, edges with 4 Sr, and corners with 2 Sr and 6 Ta. Through its 6 S, Ta shares faces with 2 Sr, edges with 4 Sr, and corners with 2 Sr and 6 Sc.", "The formation energy is relative to fcc Sr (ferromagnetic in r²SCAN, unlike the real metal; the moments lower that metal by about 8 meV per Sr atom), hcp Sc (ferromagnetic in r²SCAN, unlike the real metal; the moments lower that metal by about 40 meV per Sc atom), bcc Ta and orthorhombic S₈.", "No moments survive from a start with parallel spins.", "The band gap is direct, at Γ. The conduction bands are as low at the zone-boundary point k = (0.5, 0.5, −0.5), to within 0.01 eV. Here k is in the reciprocal axes of the conventional cell."]}, "run_times": {"relaxation_and_ground_state": ["The learned potential PET-MAD, first guess at the structure, which DFT may not use (20 atoms): 11 s on 4 vCPUs (AMD EPYC).", "r²SCAN single point, 2 runs (20 atoms): 19 s (18 k-points) and 37 s (24 k-points, spin-polarised) on 4 vCPUs (AMD EPYC).", "r²SCAN single point (20 atoms, 96 k-points): 13 s on 16 vCPUs (AMD EPYC).", "r²SCAN relaxation (20 atoms, 24 k-points, 4 steps): 12 s on 16 vCPUs (AMD EPYC).", "r²SCAN single point with band energies, 3 runs (20 atoms, 24 k-points): from 10 s (bands at 28 k-points) to 14 s (bands at 69 k-points) on 16 vCPUs (AMD EPYC), summing to 37 s.", "r²SCAN single point with band energies (20 atoms, 24 k-points, bands at 6 k-points): 17 s on 4 vCPUs (AMD EPYC).", "r²SCAN+SOC single point with band energies, 2 runs (20 atoms, 18 k-points): 19 s (bands at 11 k-points) and 24 s (with a search for the band edges over many further k-points) on 16 vCPUs (AMD EPYC).", "Together these used 34 vCPU-minutes."]}}